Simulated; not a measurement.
{"material": "amorphous SiO₂/largely crystalline HfO₂ with an oxide layer of Ag", "family": "dipole layers between amorphous silica and largely crystalline hafnia", "design": {"dopant": "Ag", "codopant": null, "share": 50}, "added_cations_1e14_per_cm2": {"Ag": 7.26}, "method": "Learned potentials made this structure. NEP89 quenched the two films, and PET-MAD relaxed them, and then, with every mass set to 25 u, melted the middle of the stack at 5000 K, held it at 3200 K for 4.5 ps, cooled it to 1400 K in 9 ps and then to 100 K, and relaxed it. r²SCAN at 500 eV (PAW, Γ point, dipole correction) then relaxed it for up to 12 steps, towards 0.12 eV/Å. Atoms tagged 0 stayed where the potentials put them, and those tagged 2 moved as one body. The undoped stacks' and crystalline oxides' values were calculated beforehand in the DFT code, with the same PAW files. A threshold shift is the vacuum step of a blank, which is the same stack with a layer of HfO₂, less this stack's.", "check_against_measurements": "This method missed its check: for six elements, differences between mean shifts were 0.32 V off, where 0.25 was allowed and predicting no change gives 0.44. That supports a large change's direction, and not its size. The other quantities are unchecked. No measured shift was compared for Ag.", "limits": "There is no silicon channel, gate metal or fixed charge, and the layer was put at the interface by hand. The potentials have no explicit long-range electrostatics. PET-MAD's energies favour large dipoles more than r²SCAN's do, so it probably exaggerates differences between layers. The slab's free faces can set its gap. The melt's height is fixed by an assumed volume for each oxide, which the added thickness mostly repeats.", "note": "This is one small glass. Its step scatters from glass to glass by 0.6 to 1.2 V, depending on the layer, so only the mean of many is a prediction. A state's shares are as the DFT code divides it among the atoms, and another division would give other shares.", "zero_of_the_shifts": "The blank only adds HfO₂ to HfO₂, which should shift nothing, yet its vacuum step lies 0.26 ± 0.05 V from that of the stack with no layer, for an unknown cause. So the zero of these shifts is unsure by about that much, and those from the blank were mostly more negative than the measured ones.", "threshold_shift_of_all_cells_V": {"mean": -0.943, "standard_error": 0.082, "cells": 121, "mean_from_the_stack_with_no_layer": -0.669}, "r2SCAN": {"vacuum_step_hafnia_less_silica_eV": -0.76, "slab_gap_eV": 2.12, "highest_filled_state_shares": {"O": 0.39, "Si": 0.0, "Hf": 0.04, "Ag": 0.57}, "lowest_empty_state_shares": {"O": 0.41, "Si": 0.03, "Hf": 0.06, "Ag": 0.5}, "threshold_shift_V": -0.88, "largest_force_left_eV_per_angstrom": 0.111, "dopants": {"Ag": {"effective_coordination_number": 2.98, "oxygen_bond_angstrom": 2.26, "share_of_its_oxygens_on_Si": 0.37, "share_of_its_oxygens_on_Hf": 0.74}}, "Si_O_Si_bridges": 44, "oxygens_on_one_Si": 8, "O_O_bonds": 0}, "HSE06_on_that_structure": {"vacuum_step_hafnia_less_silica_eV": -0.809, "slab_gap_eV": 3.297}, "structure_from_the_learned_potentials": {"cell_angstrom": [10.5, 10.5, 28.0], "elements": "O O Si O Si O Si O O O O Si O Si O O Si O O O O O O Si O O O O Si O O O Si Si Si O O Si O O Si O Si O O Si Si O O Si O Si Si O Si Si O O O O O O O O O O O Si O O Si Si O O Hf Hf O O O Hf Hf O O O O Hf Hf O Hf O Hf Hf O O O O O O O Hf Hf O O O O O O O O O Hf Hf O O O Hf Hf O O Hf O Hf O O O O Hf O Hf Hf O Hf Hf O O O O O Hf O Hf O O O Ag O Ag Ag Ag O Ag O Ag O Ag Ag", "tags": "000011001110110101010000001100001000010110110011101011110100011001001010111221221112122122212111212211112111122112121222212221112221122212121221111111111111", "positions_angstrom": [[2.664, 7.051, 7.217], [5.564, 3.476, 7.688], [6.219, 0.589, 6.718], [2.446, 10.055, 8.628], [2.677, 1.927, 13.226], [7.359, 9.759, 9.755], [6.163, 3.412, 6.188], [1.375, 8.033, 5.184], [7.592, 6.908, 18.932], [8.131, 7.188, 9.992], [10.49, 6.929, 12.183], [8.824, 4.387, 7.006], [1.339, 1.975, 12.262], [5.144, 2.317, 11.138], [7.292, 1.156, 7.83], [0.672, 4.491, 11.962], [5.41, 6.345, 5.694], [4.007, 7.24, 9.506], [6.736, 7.254, 5.385], [9.874, 9.273, 9.512], [0.376, 8.959, 7.435], [8.032, 5.595, 7.686], [9.531, 3.603, 8.246], [0.558, 3.048, 8.268], [3.46, 4.846, 8.266], [6.916, 9.828, 5.984], [2.142, 6.052, 10.791], [5.612, 1.102, 10.139], [0.179, 8.973, 5.837], [4.008, 6.889, 5.0], [3.392, 2.081, 8.288], [5.607, 4.732, 5.37], [0.412, 3.001, 11.445], [7.649, 8.38, 6.176], [3.836, 6.4, 8.144], [9.908, 4.815, 5.865], [5.872, 1.86, 5.721], [8.008, 5.218, 15.22], [5.21, 6.528, 7.293], [1.609, 8.339, 10.089], [7.959, 3.092, 11.017], [7.77, 8.082, 7.786], [2.885, 7.484, 10.657], [10.155, 5.721, 9.752], [9.162, 8.438, 5.538], [3.307, 0.58, 7.666], [8.529, 5.731, 9.379], [9.33, 2.854, 11.854], [7.858, 4.543, 10.275], [0.934, 4.253, 5.76], [2.453, 0.506, 14.019], [4.21, 3.451, 8.552], [7.059, 0.806, 9.421], [4.062, 1.89, 12.275], [0.968, 9.23, 8.911], [8.374, 8.617, 9.224], [0.987, 2.714, 5.138], [4.544, 3.46, 10.155], [1.383, 4.032, 7.289], [1.86, 5.415, 5.126], [4.829, 0.07, 7.414], [0.843, 2.877, 9.857], [8.112, 1.839, 10.027], [2.594, 0.757, 6.211], [7.766, 3.491, 6.206], [6.543, 2.875, 11.838], [0.278, 0.039, 5.331], [2.464, 6.873, 5.597], [3.518, 8.032, 12.025], [0.528, 1.597, 7.52], [0.572, 5.862, 11.112], [1.073, 1.298, 5.99], [10.238, 1.414, 17.223], [6.466, 10.44, 15.389], [0.942, 7.159, 17.395], [2.44, 8.732, 22.579], [0.969, 8.735, 21.186], [7.331, 1.848, 17.554], [8.94, 8.743, 20.978], [2.441, 1.73, 22.579], [3.551, 8.787, 18.829], [10.144, 10.404, 19.36], [2.37, 0.243, 18.945], [1.294, 10.483, 23.0], [2.768, 3.186, 14.237], [2.44, 5.228, 22.576], [10.357, 3.481, 21.463], [4.904, 10.497, 19.358], [7.694, 5.233, 22.563], [3.738, 6.981, 22.949], [5.103, 6.982, 21.473], [8.897, 1.618, 18.732], [3.737, 10.481, 22.954], [2.54, 3.495, 18.372], [7.524, 8.662, 17.087], [9.305, 8.84, 14.386], [8.94, 1.732, 20.981], [4.988, 8.808, 17.469], [0.972, 5.231, 21.18], [5.101, 10.482, 21.476], [9.052, 5.364, 18.656], [5.834, 7.426, 15.447], [2.443, 6.801, 18.672], [9.509, 3.488, 19.226], [3.686, 8.736, 20.993], [6.918, 4.196, 14.642], [4.9, 3.478, 19.412], [0.038, 5.378, 17.354], [4.878, 7.049, 19.324], [6.216, 8.733, 21.18], [5.104, 3.481, 21.473], [6.14, 0.114, 17.62], [10.125, 8.738, 17.394], [6.218, 1.73, 21.186], [1.045, 7.076, 15.33], [10.359, 6.982, 21.462], [0.834, 10.376, 17.743], [8.991, 6.985, 22.931], [6.548, 10.48, 22.998], [7.693, 8.734, 22.565], [8.944, 5.234, 20.978], [6.024, 6.988, 17.538], [1.293, 3.482, 23.0], [8.989, 10.485, 22.942], [3.69, 1.729, 20.992], [7.972, 6.708, 14.437], [8.699, 8.648, 18.888], [10.161, 7.024, 19.296], [7.695, 1.731, 22.569], [10.355, 10.485, 21.466], [3.738, 3.478, 22.949], [10.004, 6.899, 14.079], [3.636, 1.881, 18.855], [6.218, 5.233, 21.179], [6.549, 3.486, 22.994], [1.296, 6.98, 22.994], [2.202, 8.891, 17.237], [8.988, 3.484, 22.934], [7.397, 8.668, 15.154], [3.69, 5.228, 20.993], [3.62, 5.102, 18.86], [0.972, 1.733, 21.184], [6.55, 6.984, 22.993], [4.581, 1.362, 17.19], [1.081, 3.95, 15.603], [4.787, 5.424, 17.272], [6.842, 2.019, 14.804], [0.474, 10.194, 14.244], [2.271, 8.161, 13.857], [7.632, 10.361, 19.03], [4.841, 7.5, 13.615], [9.57, 4.975, 14.796], [4.28, 10.381, 14.963], [7.777, 5.478, 16.852], [4.738, 3.962, 14.562], [5.937, 3.507, 17.096]]}, "structure_after_r2SCAN": {"cell_angstrom": [10.5, 10.5, 28.0], "elements": "O O Si O Si O Si O O O O Si O Si O O Si O O O O O O Si O O O O Si O O O Si Si Si O O Si O O Si O Si O O Si Si O O Si O Si Si O Si Si O O O O O O O O O O O Si O O Si Si O O Hf Hf O O O Hf Hf O O O O Hf Hf O Hf O Hf Hf O O O O O O O Hf Hf O O O O O O O O O Hf Hf O O O Hf Hf O O Hf O Hf O O O O Hf O Hf Hf O Hf Hf O O O O O Hf O Hf O O O Ag O Ag Ag Ag O Ag O Ag O Ag Ag", "tags": "000011001110110101010000001100001000010110110011101011110100011001001010111221221112122122212111212211112111122112121222212221112221122212121221111111111111", "positions_angstrom": [[2.664, 7.051, 7.217], [5.564, 3.476, 7.688], [6.219, 0.589, 6.718], [2.446, 10.055, 8.628], [2.806, 2.326, 13.274], [7.379, 9.787, 9.761], [6.163, 3.412, 6.188], [1.375, 8.033, 5.184], [7.843, 7.557, 18.501], [8.153, 7.217, 9.991], [10.587, 7.187, 11.881], [8.824, 4.387, 7.006], [1.486, 2.244, 12.278], [5.209, 2.392, 11.149], [7.292, 1.156, 7.83], [0.501, 4.665, 11.788], [5.41, 6.345, 5.694], [4.075, 7.271, 9.46], [6.736, 7.254, 5.385], [9.884, 9.32, 9.507], [0.376, 8.959, 7.435], [8.032, 5.595, 7.686], [9.531, 3.603, 8.246], [0.558, 3.048, 8.268], [3.46, 4.846, 8.266], [6.916, 9.828, 5.984], [2.242, 6.071, 10.761], [5.66, 1.146, 10.178], [0.179, 8.973, 5.837], [4.008, 6.889, 5.0], [3.392, 2.081, 8.288], [5.607, 4.732, 5.37], [0.447, 3.116, 11.425], [7.649, 8.38, 6.176], [3.836, 6.4, 8.144], [9.908, 4.815, 5.865], [5.872, 1.86, 5.721], [8.141, 5.759, 14.831], [5.21, 6.528, 7.293], [1.622, 8.281, 9.983], [8.057, 3.128, 10.999], [7.77, 8.082, 7.786], [2.94, 7.528, 10.583], [10.242, 5.867, 9.533], [9.162, 8.438, 5.538], [3.307, 0.58, 7.666], [8.589, 5.788, 9.335], [9.396, 2.795, 11.862], [8.025, 4.592, 10.292], [0.934, 4.253, 5.76], [2.516, 1.059, 14.278], [4.21, 3.451, 8.552], [7.088, 0.838, 9.43], [4.168, 2.024, 12.333], [0.965, 9.243, 8.894], [8.388, 8.642, 9.22], [0.987, 2.714, 5.138], [4.574, 3.489, 10.143], [1.383, 4.032, 7.289], [1.86, 5.415, 5.126], [4.829, 0.07, 7.414], [0.871, 2.894, 9.845], [8.154, 1.881, 9.993], [2.594, 0.757, 6.211], [7.766, 3.491, 6.206], [6.626, 2.959, 11.795], [0.278, 0.039, 5.331], [2.464, 6.873, 5.597], [3.588, 8.232, 11.845], [0.528, 1.597, 7.52], [0.625, 6.012, 10.923], [1.073, 1.298, 5.99], [10.576, 2.1, 16.734], [6.673, 11.001, 14.931], [1.164, 7.754, 17.016], [2.7, 9.357, 22.097], [1.229, 9.36, 20.704], [7.661, 2.437, 17.048], [9.2, 9.368, 20.496], [2.702, 2.355, 22.097], [3.809, 9.406, 18.362], [10.442, 11.04, 18.843], [2.645, 0.856, 18.414], [1.554, 11.108, 22.518], [2.915, 3.722, 14.044], [2.701, 5.853, 22.095], [10.617, 4.106, 20.982], [5.174, 11.127, 18.879], [7.954, 5.859, 22.081], [3.999, 7.606, 22.467], [5.364, 7.608, 20.991], [9.2, 2.238, 18.249], [3.997, 11.106, 22.472], [2.779, 4.097, 17.889], [7.777, 9.266, 16.628], [9.504, 9.329, 13.932], [9.2, 2.358, 20.499], [5.236, 9.436, 17.002], [1.232, 5.856, 20.698], [5.361, 11.107, 20.994], [9.254, 5.975, 18.233], [6.054, 8.011, 15.056], [2.688, 7.41, 18.263], [9.769, 4.101, 18.768], [3.946, 9.361, 20.511], [7.011, 4.806, 14.225], [5.149, 4.104, 18.93], [0.239, 5.981, 16.972], [5.13, 7.67, 18.855], [6.476, 9.359, 20.698], [5.365, 4.107, 20.991], [6.44, 0.728, 17.148], [10.387, 9.372, 16.904], [6.478, 2.356, 20.705], [1.234, 7.552, 14.991], [10.619, 7.608, 20.98], [1.122, 10.998, 17.192], [9.251, 7.611, 22.449], [6.808, 11.106, 22.516], [7.953, 9.359, 22.083], [9.204, 5.86, 20.496], [6.273, 7.589, 17.105], [1.554, 4.108, 22.518], [9.249, 11.11, 22.46], [3.95, 2.354, 20.511], [8.154, 7.256, 14.087], [8.966, 9.281, 18.408], [10.399, 7.667, 18.836], [7.955, 2.356, 22.087], [10.616, 11.11, 20.984], [3.998, 4.103, 22.467], [10.187, 7.336, 13.768], [3.908, 2.489, 18.369], [6.478, 5.859, 20.697], [6.809, 4.111, 22.512], [1.556, 7.605, 22.512], [2.468, 9.453, 16.772], [9.248, 4.109, 22.452], [7.615, 9.251, 14.692], [3.95, 5.854, 20.511], [3.852, 5.715, 18.386], [1.232, 2.359, 20.702], [6.81, 7.61, 22.511], [4.888, 1.992, 16.722], [1.23, 4.157, 15.768], [4.986, 6.064, 16.797], [6.952, 2.596, 14.375], [0.576, 10.7, 14.025], [2.492, 8.736, 13.69], [7.913, 10.99, 18.568], [4.99, 7.765, 13.335], [9.694, 5.455, 14.452], [4.377, 10.517, 14.841], [7.935, 6.034, 16.47], [4.828, 4.631, 14.247], [6.188, 4.097, 16.678]]}, "run_times": ["melt and quench of 2 cells with the learned potential PET-MAD, 64 runs (156 atoms): 2,082 to 5,046 s each on 4 vCPUs (AMD EPYC, Intel Xeon).", "r²SCAN relaxation, 124 runs (156 atoms): 103 to 966 s each on 16 vCPUs (AMD EPYC, Intel Xeon).", "HSE06 single point, 4 runs (156 atoms): 426 to 676 s each on 16 vCPUs (AMD EPYC, Intel Xeon)."]}